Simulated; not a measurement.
{"material": "amorphous SiO₂/largely crystalline HfO₂ with an oxide layer of 75% Sm and 25% Ti", "family": "dipole layers between amorphous silica and largely crystalline hafnia", "design": {"dopant": "Ti", "codopant": "Sm", "share": 75}, "added_cations_1e14_per_cm2": {"Sm": 5.44, "Ti": 1.81}, "method": "Learned potentials made this structure. NEP89 quenched the two films, and PET-MAD relaxed them, and then, with every mass set to 25 u, melted the middle of the stack at 5000 K, held it at 3200 K for 4.5 ps, cooled it to 1400 K in 9 ps and then to 100 K, and relaxed it. r²SCAN in our DFT code at 500 eV (PAW, Γ point, dipole correction) then relaxed it for up to 12 steps, towards 0.12 eV/Å. Atoms tagged 0 stayed where the potentials put them, and those tagged 2 moved as one body. The undoped stacks' and crystalline oxides' values were calculated beforehand in our DFT code, with the same PAW files. A threshold shift is the vacuum step of a blank, which is the same stack with a layer of HfO₂, less this stack's. The learned potential is poor for open 4f shells, so it melted Y in place of Sm, and only the DFT relaxation tells the two apart. There Sm is trivalent, with its 4f electrons held in the core, so their levels are left out of the gap.", "check_against_measurements": "This method missed its check: for six elements, differences between mean shifts were 0.32 V off, where 0.25 was allowed and predicting no change gives 0.44. That supports a large change's direction, and not its size. The other quantities are unchecked. No measured shift was compared for Sm. Measured with Ti alone, in other stacks: about +0.25 V for 1 nm of its oxide (Maeng et al., Applied Physics Letters 96, 082905, 2010).", "limits": "There is no silicon channel, gate metal or fixed charge, and the layer was put at the interface by hand. The potentials have no explicit long-range electrostatics. PET-MAD's energies favour large dipoles more than r²SCAN's do, so it probably exaggerates differences between layers. The slab's free faces can set its gap. The melt's height is fixed by an assumed volume for each oxide, which the added thickness mostly repeats.", "note": "This is one small glass. Its step scatters from glass to glass by 0.6 to 1.2 V, depending on the layer, so only the mean of many is a prediction. A state's shares are as our DFT code divides it among the atoms, and another division would give other shares.", "caution": "Some of these results are doubtful; see the notes after them.", "zero_of_the_shifts": "The blank only adds HfO₂ to HfO₂, which should shift nothing, yet its vacuum step lies 0.26 ± 0.05 V from that of the stack with no layer, for an unknown cause. So the zero of these shifts is unsure by about that much, and those from the blank were mostly more negative than the measured ones.", "threshold_shift_of_all_cells_V": {"mean": -0.375, "standard_error": 0.073, "cells": 128, "mean_from_the_stack_with_no_layer": -0.11}, "r2SCAN": {"vacuum_step_hafnia_less_silica_eV": -1.137, "slab_gap_eV": 3.335, "highest_filled_state_shares": {"O": 0.9, "Si": 0.0, "Hf": 0.0, "Sm": 0.09, "Ti": 0.0}, "lowest_empty_state_shares": {"O": 0.21, "Si": 0.0, "Hf": 0.06, "Sm": 0.01, "Ti": 0.71}, "threshold_shift_V": -0.693, "largest_force_left_eV_per_angstrom": 0.115, "dopants": {"Sm": {"effective_coordination_number": 5.2, "oxygen_bond_angstrom": 2.308, "share_of_its_oxygens_on_Si": 0.33, "share_of_its_oxygens_on_Hf": 0.5}, "Ti": {"effective_coordination_number": 4.74, "oxygen_bond_angstrom": 1.9, "share_of_its_oxygens_on_Si": 0.1, "share_of_its_oxygens_on_Hf": 0.5}}, "Si_O_Si_bridges": 44, "oxygens_on_one_Si": 8, "O_O_bonds": 0}, "structure_from_the_learned_potentials": {"cell_angstrom": [10.5, 10.5, 29.0], "elements": "O O Si O O Si O O O O Si Si O Si O O Si Si Si O Si O O O Si Si O O O O Si Si O O O O Si O O O O O Si O Si Si O Si O O O O Si O O O O O O O O Si O Si Si Si O O Si O O O O O Hf O O O O O O Hf Hf Hf Hf O Hf Hf O O O O O O O Hf O Hf O O O O O O Hf O Hf Hf O O Hf O Hf O O O O O Hf Hf Hf O O Hf O O O Hf O O O Hf Hf O O Hf O O O O Hf Hf O O Sm Sm O Ti O O O O Ti Sm Sm O O O O O O Sm O Sm O", "tags": "100111001101111001110010100101000110100000010100001100010110011111110101211221212111122111112222212112211222112221221111111122221112212212112222111111111111111111111", "positions_angstrom": [[9.352, 6.62, 11.263], [4.109, 6.675, 7.29], [1.584, 4.051, 7.813], [9.117, 9.236, 12.029], [7.236, 5.37, 10.999], [1.572, 4.016, 10.99], [2.352, 7.379, 5.537], [8.678, 5.124, 7.43], [3.468, 2.058, 9.749], [8.808, 3.342, 9.507], [1.629, 8.667, 6.258], [8.493, 5.432, 11.99], [0.136, 7.635, 13.303], [1.815, 8.682, 9.518], [6.806, 10.454, 11.93], [1.655, 8.47, 7.884], [7.398, 9.168, 8.346], [6.357, 9.698, 15.119], [8.238, 10.308, 11.204], [2.931, 3.468, 11.803], [3.836, 0.393, 6.115], [2.869, 3.189, 7.345], [4.53, 9.098, 12.01], [0.127, 3.354, 7.649], [3.957, 7.623, 11.515], [7.943, 5.652, 6.066], [7.91, 9.407, 5.246], [0.543, 8.439, 10.5], [6.96, 10.434, 7.426], [2.973, 7.794, 10.234], [5.672, 6.67, 7.71], [6.789, 10.482, 5.805], [5.194, 10.15, 5.565], [2.317, 10.23, 9.629], [5.354, 9.087, 16.252], [5.534, 3.272, 6.472], [10.115, 7.952, 11.773], [0.074, 8.82, 5.77], [6.182, 8.06, 8.406], [6.534, 6.389, 6.379], [7.602, 4.289, 5.194], [2.514, 9.981, 5.863], [3.943, 3.288, 6.116], [5.0, 10.47, 9.936], [9.007, 8.393, 5.972], [5.264, 10.46, 11.534], [3.984, 0.674, 7.721], [2.973, 6.073, 6.284], [8.116, 2.613, 7.097], [3.692, 1.853, 5.361], [0.532, 2.759, 10.916], [1.83, 4.388, 9.414], [9.042, 3.619, 7.945], [3.614, 4.779, 5.462], [7.008, 1.477, 5.161], [5.026, 6.551, 10.937], [8.846, 6.849, 5.419], [1.142, 5.234, 11.908], [9.0, 3.874, 12.033], [8.65, 8.45, 7.57], [5.913, 5.393, 8.678], [3.646, 0.549, 9.245], [8.901, 1.278, 11.159], [9.421, 2.79, 10.911], [4.126, 2.734, 11.028], [5.825, 5.294, 10.309], [8.223, 5.839, 13.514], [5.252, 3.814, 10.68], [7.038, 2.917, 5.931], [7.94, 9.693, 9.744], [1.665, 5.462, 7.035], [4.714, 1.498, 11.992], [0.401, 6.005, 23.833], [4.652, 4.519, 14.801], [2.629, 0.754, 19.666], [8.041, 7.746, 21.824], [5.321, 0.751, 22.019], [2.567, 1.226, 14.252], [8.086, 2.494, 23.778], [3.926, 7.726, 18.258], [0.396, 2.505, 23.838], [5.192, 9.41, 18.302], [2.521, 7.765, 19.695], [2.486, 4.25, 19.644], [5.202, 6.105, 18.668], [0.394, 9.508, 23.839], [6.794, 4.245, 23.406], [10.398, 6.091, 18.284], [3.953, 0.552, 18.176], [9.07, 0.67, 18.248], [6.431, 7.648, 18.238], [6.634, 5.974, 20.121], [8.041, 4.243, 21.82], [8.086, 9.491, 23.784], [5.321, 4.25, 22.016], [1.543, 7.756, 23.41], [0.071, 0.753, 22.022], [10.386, 2.496, 18.5], [2.791, 7.762, 21.823], [1.392, 2.477, 19.879], [6.629, 9.551, 19.84], [8.041, 0.742, 21.826], [5.321, 7.754, 22.018], [9.196, 6.016, 20.009], [7.805, 7.767, 19.705], [0.069, 7.755, 22.023], [4.206, 2.501, 22.305], [6.792, 7.746, 23.408], [3.923, 9.475, 20.163], [9.535, 5.876, 16.315], [1.541, 0.755, 23.413], [8.091, 5.99, 23.779], [9.457, 2.5, 22.307], [3.092, 6.409, 15.65], [5.645, 2.499, 23.833], [2.837, 9.507, 23.783], [3.883, 2.562, 20.018], [9.18, 2.495, 20.161], [7.704, 4.241, 19.773], [10.466, 9.496, 18.6], [7.677, 0.768, 19.745], [5.762, 0.535, 14.506], [7.931, 10.074, 15.657], [7.852, 4.607, 16.444], [2.792, 4.254, 21.82], [2.842, 6.006, 23.774], [2.839, 2.509, 23.781], [9.459, 6.0, 22.306], [7.192, 2.717, 16.042], [9.132, 7.912, 18.166], [3.906, 5.988, 20.215], [9.455, 9.502, 22.31], [6.79, 0.746, 23.41], [6.614, 0.74, 17.83], [5.648, 5.999, 23.83], [4.209, 6.002, 22.301], [1.404, 5.996, 19.798], [0.071, 4.25, 22.022], [6.459, 4.534, 17.993], [1.026, 4.193, 18.04], [1.546, 4.253, 23.408], [4.204, 9.503, 22.308], [5.644, 9.499, 23.836], [2.792, 0.76, 21.826], [1.647, 6.05, 13.784], [8.546, 7.402, 14.884], [1.402, 9.541, 19.972], [3.286, 4.597, 16.022], [6.646, 2.52, 19.795], [3.466, 7.002, 12.928], [6.648, 8.392, 14.178], [9.78, 2.094, 16.384], [8.115, 1.194, 16.554], [4.428, 2.14, 14.304], [1.56, 1.988, 15.792], [3.625, 2.636, 16.367], [3.781, 4.651, 18.006], [1.09, 7.821, 18.102], [1.784, 4.135, 15.078], [1.126, 0.754, 17.998], [9.186, 9.503, 20.198], [5.113, 2.476, 18.064], [6.853, 6.162, 15.809], [5.032, 6.844, 14.723], [8.961, 4.135, 18.169]]}, "structure_after_r2SCAN": {"cell_angstrom": [10.5, 10.5, 29.0], "elements": "O O Si O O Si O O O O Si Si O Si O O Si Si Si O Si O O O Si Si O O O O Si Si O O O O Si O O O O O Si O Si Si O Si O O O O Si O O O O O O O O Si O Si Si Si O O Si O O O O O Hf O O O O O O Hf Hf Hf Hf O Hf Hf O O O O O O O Hf O Hf O O O O O O Hf O Hf Hf O O Hf O Hf O O O O O Hf Hf Hf O O Hf O O O Hf O O O Hf Hf O O Hf O O O O Hf Hf O O Sm Sm O Ti O O O O Ti Sm Sm O O O O O O Sm O Sm O", "tags": "100111001101111001110010100101000110100000010100001100010110011111110101211221212111122111112222212112211222112221221111111122221112212212112222111111111111111111111", "positions_angstrom": [[9.262, 6.685, 11.247], [4.109, 6.675, 7.29], [1.584, 4.051, 7.813], [9.005, 9.31, 12.011], [7.154, 5.384, 11.068], [1.544, 4.053, 10.967], [2.352, 7.379, 5.537], [8.678, 5.124, 7.43], [3.388, 2.077, 9.713], [8.79, 3.383, 9.506], [1.629, 8.667, 6.258], [8.451, 5.478, 12.006], [0.012, 7.797, 13.262], [1.747, 8.72, 9.51], [6.727, 10.553, 11.898], [1.655, 8.47, 7.884], [7.398, 9.168, 8.346], [6.214, 9.85, 15.071], [8.155, 10.389, 11.183], [2.902, 3.512, 11.79], [3.836, 0.393, 6.115], [2.869, 3.189, 7.345], [4.491, 9.111, 12.014], [0.127, 3.354, 7.649], [3.893, 7.647, 11.504], [7.943, 5.652, 6.066], [7.91, 9.407, 5.246], [0.442, 8.505, 10.453], [6.96, 10.434, 7.426], [2.891, 7.841, 10.246], [5.672, 6.67, 7.71], [6.789, 10.482, 5.805], [5.194, 10.15, 5.565], [2.236, 10.271, 9.598], [5.206, 9.236, 16.206], [5.534, 3.272, 6.472], [10.005, 8.044, 11.725], [0.074, 8.82, 5.77], [6.182, 8.06, 8.406], [6.534, 6.389, 6.379], [7.602, 4.289, 5.194], [2.514, 9.981, 5.863], [3.943, 3.288, 6.116], [4.919, 10.461, 9.925], [9.007, 8.393, 5.972], [5.184, 10.488, 11.519], [3.984, 0.674, 7.721], [2.973, 6.073, 6.284], [8.116, 2.613, 7.097], [3.692, 1.853, 5.361], [0.506, 2.793, 10.922], [1.842, 4.393, 9.4], [9.042, 3.619, 7.945], [3.614, 4.779, 5.462], [7.008, 1.477, 5.161], [4.952, 6.578, 10.897], [8.846, 6.849, 5.419], [1.077, 5.302, 11.805], [8.977, 3.922, 12.027], [8.65, 8.45, 7.57], [5.913, 5.393, 8.678], [3.583, 0.563, 9.229], [8.856, 1.338, 11.161], [9.398, 2.837, 10.909], [4.064, 2.758, 10.972], [5.776, 5.318, 10.308], [8.245, 5.868, 13.542], [5.192, 3.836, 10.642], [7.038, 2.917, 5.931], [7.903, 9.739, 9.735], [1.665, 5.462, 7.035], [4.615, 1.517, 11.931], [0.218, 6.181, 23.799], [4.438, 4.695, 14.901], [2.456, 0.929, 19.627], [7.858, 7.922, 21.79], [5.138, 0.926, 21.985], [2.392, 1.284, 14.109], [7.902, 2.67, 23.744], [3.765, 7.884, 18.216], [0.212, 2.681, 23.804], [5.027, 9.574, 18.285], [2.358, 7.937, 19.656], [2.325, 4.413, 19.614], [5.052, 6.27, 18.65], [0.211, 9.683, 23.805], [6.61, 4.421, 23.372], [10.245, 6.262, 18.267], [3.763, 0.69, 18.134], [8.892, 0.858, 18.21], [6.272, 7.818, 18.205], [6.456, 6.159, 20.114], [7.858, 4.419, 21.786], [7.902, 9.667, 23.75], [5.137, 4.426, 21.982], [1.36, 7.932, 23.376], [-0.112, 0.929, 21.988], [10.211, 2.686, 18.473], [2.608, 7.938, 21.789], [1.214, 2.642, 19.84], [6.45, 9.716, 19.828], [7.858, 0.918, 21.792], [5.137, 7.93, 21.984], [9.021, 6.201, 19.983], [7.638, 7.943, 19.668], [-0.115, 7.931, 21.989], [4.022, 2.677, 22.271], [6.608, 7.922, 23.374], [3.752, 9.637, 20.123], [9.44, 6.007, 16.305], [1.358, 0.931, 23.379], [7.907, 6.166, 23.745], [9.273, 2.676, 22.273], [2.81, 6.528, 15.717], [5.461, 2.675, 23.799], [2.654, 9.683, 23.749], [3.704, 2.724, 19.994], [9.018, 2.667, 20.131], [7.54, 4.429, 19.746], [10.3, 9.675, 18.58], [7.51, 0.931, 19.722], [5.62, 0.681, 14.452], [7.779, 10.235, 15.62], [7.75, 4.725, 16.41], [2.609, 4.429, 21.786], [2.659, 6.181, 23.74], [2.656, 2.684, 23.747], [9.275, 6.175, 22.272], [6.879, 2.869, 16.108], [8.969, 8.089, 18.115], [3.73, 6.162, 20.18], [9.271, 9.678, 22.276], [6.607, 0.921, 23.376], [6.445, 0.827, 17.804], [5.465, 6.175, 23.796], [4.026, 6.178, 22.267], [1.24, 6.165, 19.76], [-0.113, 4.426, 21.988], [6.348, 4.755, 17.969], [0.892, 4.364, 18.002], [1.363, 4.429, 23.374], [4.021, 9.679, 22.274], [5.46, 9.674, 23.802], [2.608, 0.935, 21.792], [1.452, 6.138, 13.783], [8.483, 7.602, 14.874], [1.231, 9.72, 19.946], [3.028, 4.718, 16.056], [6.502, 2.685, 19.75], [3.367, 7.036, 12.902], [6.516, 8.548, 14.138], [9.474, 2.356, 16.356], [7.882, 1.355, 16.544], [4.231, 2.345, 14.211], [1.289, 2.033, 15.678], [3.338, 2.744, 16.327], [3.64, 4.793, 17.993], [0.931, 8.007, 18.079], [1.572, 4.217, 15.029], [0.926, 0.917, 17.956], [9.01, 9.68, 20.158], [4.972, 2.661, 17.951], [6.761, 6.27, 15.768], [4.831, 7.043, 14.807], [8.829, 4.33, 18.168]]}, "notes_on_the_results": {"known_limit": "Where our DFT code holds a lanthanide's 4f shell in the core, it uses pslibrary's PAW files with an added f projector. That projector was set by agreement with VASP, so a repeat in VASP isn't wholly independent. "}, "run_times": ["melt and quench of 2 cells with the learned potential PET-MAD, 64 runs (165 atoms): 2,816 to 5,030 s each on 4 vCPUs (AMD EPYC, Intel Xeon).", "r²SCAN relaxation in our DFT code, 128 runs (165 atoms): 167 to 1,316 s each on 16 vCPUs (AMD EPYC, Intel Xeon).", "HSE06 single point in our DFT code, 4 runs (165 atoms): 504 to 948 s each on 16 vCPUs (AMD EPYC, Intel Xeon)."]}